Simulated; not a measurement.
{"formula": "Sc2HfFe", "space_group": "Pnma", "property": "magnetic ordering temperature, exchange couplings and magnons", "method": {"name": "r²SCAN linear response, with a classical Monte Carlo", "program": "The DFT code and UppASD 6.0.2"}, "notes": ["The spins are turned slightly, with all the electrons free to relax, and the energy is mapped on E = −Σ J e·e over pairs of unit vectors, so a positive J favours parallel spins.", "The response is on a k-mesh of 400 points, with 172 empty bands and a smearing of 0.1 eV.", "The Curie–Weiss temperature is much rougher than an ordering temperature, and can have the wrong sign where couplings compete.", "A coupling's neighbours are the number of such pairs that an atom of its first site has, on average.", "The values leave out spin–orbit coupling.", "The remaining notes are on the crystal's structure and ground state.", "r²SCAN puts the magnetic metals Cr, Fe and Co too low in energy beside many of their compounds, so one that has been made can seem unstable, most of all where that element is among its competing phases.", "r²SCAN can give a metal moments that are too large, or that the real one lacks, and can choose the wrong order."], "caution": "Some of these results are doubtful; see the notes after them.", "values": {"neel_temperature_K": 158, "mean_field_temperature_K": 210, "curie_weiss_temperature_K": -62, "model_keeps_the_order": true, "magnon_bandwidth_meV": 86, "fastest_magnon_speed_km_per_s": 31, "slowest_magnon_speed_km_per_s": 13, "mean_spins_within_spheres_μB": {"Fe": 1.59}, "chief_couplings": [{"pair": "Fe–Fe", "distance_Å": 4.21, "neighbours": 2, "spins": "opposed", "J_meV": 1.5}, {"pair": "Fe–Fe", "distance_Å": 4.45, "neighbours": 2, "spins": "opposed", "J_meV": -10.7}, {"pair": "Fe–Fe", "distance_Å": 4.58, "neighbours": 2, "spins": "opposed", "J_meV": -4.9}, {"pair": "Fe–Fe", "distance_Å": 5.46, "neighbours": 4, "spins": "parallel", "J_meV": 2.3}, {"pair": "Fe–Fe", "distance_Å": 5.87, "neighbours": 2, "spins": "parallel", "J_meV": 5.7}, {"pair": "Fe–Fe", "distance_Å": 6.53, "neighbours": 2, "spins": "parallel", "J_meV": -1.5}]}, "structure": {"cell": {"a": 6.534, "b": 8.432, "c": 5.866}, "sites": [["Sc", "8d", 0.1813, 0.0589, 0.176], ["Hf", "4c", 0.0408, 0.25, 0.6151], ["Fe", "4c", 0.3924, 0.25, 0.4764]], "relaxed_in": "r²SCAN", "starting_structure": "a guess, made by putting other elements into a known structure and scaling its cell"}, "ground_state": {"method": "r²SCAN", "program": "dft", "energy_above_hull_meV_per_atom": 162, "magnetic_order": "antiferromagnetic"}, "notes_on_the_results": {"notes": ["In this calculation it is a metal.", "All of one atom's couplings add up to: Fe +54.4 meV. In such a sum each counts as positive where it favours this order. The model fades them out between 7 and 14 Å, and each sum is of the faded ones, though the chief couplings are given whole. In the model, parallel spins lie 35 meV per spin above this order, with the structure held.", "In the model this order is stable against every small turn, so no spiral, canting or other order lies lower.", "The magnons are from linear spin-wave theory without anisotropy. The higher magnons would be broadened by the electrons' spin flips."]}, "run_times": {"this_property": ["r²SCAN single point (16 atoms, 48 k-points, spin-polarised, light settings): 62 s on 4 vCPUs (Intel Xeon).", "r²SCAN single point with exchange couplings (16 atoms, 400 k-points, spin-polarised): 2.2 h on 32 vCPUs (Intel Xeon).", "UppASD, classical Heisenberg Monte Carlo temperature scan with the model's ground state and spin waves (4 spins and 296 couplings per cell, supercells of some thousands of spins): 27 s on 16 vCPUs (Intel Xeon).", "Together these used 70 vCPU-hours."]}}